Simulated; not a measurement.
{"material": "amorphous Ga₀.₆Ca₀.₄O₁.₁₁N₀.₁₂ on GaN", "family": "amorphous insulators on GaN and silicon carbide", "design": {"channel": "GaN", "host": "Ga", "guest": "Ca", "share": 0.4, "nitrogen": 0.1}, "what": "band alignment of amorphous Ga₀.₆Ca₀.₄O₁.₁₁N₀.₁₂ on GaN(0001)", "method": "The line-up is the mean of 10 stacks in r²SCAN, and the insulator's edges are the median of 6 vibrating cells in dielectric-dependent PBE0. All were quenched with the learned potential PET-MAD. The channel's edges are HSE06's, with spin–orbit coupling. The code is our DFT code, but for the channel's lattice and spin–orbit shift and the permittivity, which are VASP's. The interfaces are abrupt, with no interlayer. A stack has a gap if r²SCAN gives it over 0.3 eV at its one k-point. The others are averaged in, and the barriers are unsound if they are the majority. The optical permittivity is from r²SCAN in VASP.", "check_against_measurements": {"summary": "Barriers for holes were compared with 18 photoemission values from three groups, mostly of simple oxides on GaN. A change of insulator within one group's values was 0.63 eV off, against 1.03 eV for predicting no change, but among the metal oxides alone it was hardly better than predicting no change. Barriers for electrons failed the same check (1.6 eV off, no better than no change), and oxynitrides, the interface's own dipole and the other properties are unchecked.", "properties": {"barrier for holes": {"bar": "missed, with an error in a change of 0.63 eV, where 0.5 was allowed and predicting no change gives 1.03", "least_change_taken_as_resolved": "0.65 eV"}}, "failed": {"barrier for electrons": "an error in a change of 1.63 eV, against a bar of 0.50 and 1.60 for predicting no change"}}, "known_limit": "Against 12 measured cases on GaN and SiC, ten of this method's conduction edges were within about 0.8 eV, as often high as low. MgO's was about 3 eV too low, and that of an oxide of Al and Ti 1.5 eV too high. So a change in the barrier for electrons between insulators was no better than predicting none.", "caveats": ["By our own rule, a cell is partly crystallised if its cations' strongest Bragg peak is over half a perfect crystal's. Glassy ones have 0.15 to 0.4 of it, and some lie between.", "The hybrid's gaps of these glasses can miss those of real films by about 2 eV either way. Silica's is 9.9 eV against a measured 8.9 (Afanas'ev and Stesmans, 2000), and MgO's barriers on GaN are 2.3 eV for holes and 0.1 for electrons, against a measured 1.2 and 2.8 (Supardan and colleagues, 2019)."], "against_photoemission": "This very pair wasn't compared. In the check's Ga₂O₃ on GaN, the insulator's conduction edge over the channel's valence edge is 0.38 eV below one group's measured value, and the barrier for holes is within 0.1 eV of one group's measured value. Nitrogen moves the valence edge, and this design may miss by another amount.", "percent_of_stacks_with_a_gap": 100.0, "channel_gap_ev": 3.154, "values": {"electron_barrier_ev": 0.623, "hole_barrier_ev": 0.731, "insulator_gap_ev": 4.508, "density_g_cm3": 4.041, "optical_permittivity": 3.383}, "standard_errors_of_sampling": {"electron_barrier_ev": 0.133, "hole_barrier_ev": 0.14, "insulator_gap_ev": 0.067, "density_g_cm3": 0.039, "optical_permittivity": 0.027}, "partly_crystallised_but_counted_with_the_rest": {"stacks": "0 of 10", "cells_of_the_glass": "0 of 6"}, "definitions": "The barrier for holes is the channel's valence edge less the insulator's, and that for electrons is the insulator's conduction edge less the channel's. By our own rule, the glass's valence edge passes over one filled level for every 20 anions, which in oxides usually puts it 0.2 to 0.7 eV under the highest, and with nitrogen can put it further. Its conduction edge passes over up to as many empty levels that are spread over fewer than ten atoms.", "run_times": ["r²SCAN and HSE06 on the channel's crystal in our DFT code (4 atoms): 11 s on 16 vCPUs (Intel Xeon).", "melt, quench and vibrations of the glass with PET-MAD, 6 runs (123 atoms): 1,200 to 4,309 s each on 4 vCPUs (AMD EPYC, Intel Xeon).", "r²SCAN relaxation of the glass in our DFT code, 6 runs (123 atoms): 210 to 453 s each on 16 vCPUs (AMD EPYC, Intel Xeon).", "levels of the glass in our DFT code, once with HSE06 and twice with dielectric-dependent PBE0, 6 runs (123 atoms): 663 to 2,049 s each on 16 vCPUs (Intel Xeon).", "melt and quench of the insulator on the channel with PET-MAD, 10 runs (304 atoms): 701 to 2,039 s each on 16 vCPUs (AMD EPYC, Intel Xeon).", "r²SCAN relaxation of the stack in our DFT code, 10 runs (394 atoms): 457 to 940 s each on 16 vCPUs (Intel Xeon)."]}